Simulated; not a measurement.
{"molecule": "Ru(acac)2(CO)2", "what": "The cross section and rate for the ionisation of bis(acetylacetonato)dicarbonylruthenium by electrons, with its polarisability, in the gas", "formula": "C12H14O6Ru", "ligands": {"acac": "acetylacetonato", "CO": "carbonyl"}, "about": "Each species is calculated as one molecule in vacuum, in its lowest form found. Molecules are chosen to fill series, and some have never been made.", "series": ["The ions of Ru(CO)2X2, in the gas", "The ions of Ru(acac)ₙ(CO)2, in the gas", "The ions of Ru(acac)2(CO)ₙ, in the gas"], "method": {"structure": "The lowest form found of the neutral, a singlet, from starts that the learned potential OrbMol-v2 proposed. It was relaxed in ωB97X-D3(BJ), in PySCF.", "cross_section": "The binary-encounter-Bethe (BEB) model of Kim and Rudd (Phys. Rev. A 50, 3954), a formula with no fitted constant, on the binding and kinetic energies of Hartree–Fock orbitals from PySCF 2.15.1. Those are in def2-TZVP. The level with the largest share (70%) of the orbital that ωB97X-D3(BJ)'s ion lacks is moved to ωB97M-V's vertical ionisation energy, as is any that lies above that, and the others keep Hartree–Fock's energies, which are often too deep. The rates depend strongly on those levels, so they're rougher than the peak. It's the total over all the ions that a collision gives, but leaves out excitation followed by autoionisation. Orbitals of like energies are listed together. Atoms beyond Ne have that basis uncontracted, and SBKJC core potentials, after Huo and Kim (Chem. Phys. Lett. 319, 576). Ionisation from those cores is left out.", "on_G₀W₀'s_levels": "The same sum, on ωB97X-D3(BJ)'s orbitals in that basis, with their binding energies from PySCF's G₀W₀ (density-fitted, by analytic continuation), and with no level moved. Each estimates a band of the photoelectron spectrum, without spin–orbit coupling, though beyond about 20 eV a real band often breaks up into satellites. Levels that DFT puts deeper than 40 eV only keep DFT's energies, and are marked so. A level's make-up is Löwdin's, in the free atoms' orbitals.", "dipole_and_polarisability": "ωB97M-V without its VV10 term, in PySCF, with all electrons in x2c-TZVPPall and diffuse functions. The polarisability is the electronic part alone, from the dipole in small static fields."}, "checks_against_measurements": ["On 1 measured peak cross section of a transition metal's compound, BEB on Hartree–Fock's levels is off by 0.30 Å² (2.0%), but that is too few to judge. BEB on G₀W₀'s levels is off by 9.7%.", "The rates, and the cross sections away from the peak, aren't checked.", "On 23 measured first photoelectron bands of transition metals' compounds (mostly closed shells), G₀W₀ is off by a mean of 0.25 eV (2.6%) and at most 0.7 eV, which passes the limit of 5% that was set beforehand. Their deeper levels aren't checked.", "On 16 measured polarisabilities (of hydrides, halides, three metallocenes and OsO4), ωB97M-V is off by a mean of 0.31 Å³ (3.6%), which passes the limit of 6% that was set beforehand, as do its trends. It had no case like this one, so this counts as unchecked."], "vertical_ionisation_energy_eV": {"ωB97M-V": 7.94, "PBE0-D3(BJ)": 7.62, "r²SCAN-D4": 7.42, "B2GP-PLYP-D3(BJ)": 7.64}, "Hartree–Fock_orbitals_[binding_eV,kinetic_eV,electrons]": [[8.7, 43.1, 2, "moved to the ionisation energy"], [9.0, 39.4, 2], [10.8, 68.7, 4], [11.4, 60.5, 4], [11.8, 57.4, 2], [12.8, 56.1, 4], [13.6, 48.1, 2], [14.0, 46.3, 4], [14.5, 40.2, 2], [14.7, 33.4, 4], [15.1, 40.6, 2], [15.2, 31.0, 2], [15.2, 35.1, 4], [16.0, 31.1, 2], [16.1, 36.2, 2], [16.3, 44.8, 4], [16.5, 34.9, 4], [17.3, 52.8, 4], [17.7, 49.4, 6], [18.0, 41.3, 4], [18.1, 47.5, 2], [18.7, 49.7, 4], [19.7, 54.0, 2], [20.2, 53.2, 2], [21.8, 47.4, 4], [22.1, 67.7, 4], [25.9, 37.6, 4], [27.4, 40.0, 4], [28.7, 44.5, 4], [37.3, 70.3, 8], [41.1, 77.6, 4], [60.7, 59.9, 6], [88.2, 37.3, 2], [307.0, 436.0, 24], [560.0, 794.4, 12]], "BEB_cross_section_Å²": {"8 eV": 0.011, "10 eV": 0.54, "12 eV": 1.45, "15 eV": 3.71, "20 eV": 10.3, "30 eV": 22.0, "50 eV": 33.1, "70 eV": 36.5, "100 eV": 36.7, "200 eV": 30.6, "500 eV": 18.7, "1000 eV": 11.5}, "its_peak": {"eV": 86, "Å²": 37.0}, "BEB_rate_coefficient_for_Maxwellian_electrons_m³_per_s": {"kT = 2 eV": {"value": 8.5e-16, "with_the_methods'_highest_and_lowest_ionisation_energies": [8.5e-16, 1e-15]}, "kT = 3 eV": {"value": 6.1e-15, "with_the_methods'_highest_and_lowest_ionisation_energies": [6.1e-15, 6.7e-15]}, "kT = 5 eV": {"value": 4e-14, "with_the_methods'_highest_and_lowest_ionisation_energies": [4e-14, 4.1e-14]}, "kT = 10 eV": {"value": 2.2e-13, "with_the_methods'_highest_and_lowest_ionisation_energies": [2.2e-13, 2.2e-13]}}, "on_G₀W₀'s_levels": {"G₀W₀_levels_[binding_eV,kinetic_eV,electrons,make-up]": [[8.0, 53.3, 2, "44% C 2p, 37% O 2p"], [8.4, 49.3, 2, "50% C 2p, 37% O 2p"], [8.8, 64.7, 4, "54% Ru 4d, 26% O 2p"], [9.6, 58.2, 2, "59% Ru 4d, 23% C 2p"], [9.8, 62.1, 2, "58% O 2p, 29% C 2p"], [10.3, 60.5, 2, "56% O 2p, 31% C 2p"], [10.9, 58.8, 2, "58% O 2p"], [11.1, 57.4, 2, "56% O 2p, 22% C 2p"], [12.2, 49.3, 2, "52% O 2p, 30% C 2p"], [12.6, 45.1, 2, "40% C 2p, 37% O 2p"], [12.6, 48.1, 2, "46% O 2p, 30% C 2p"], [13.1, 41.6, 2, "40% C 2p, 31% O 2p"], [13.6, 35.6, 4, "54% C 2p, 30% H 1s"], [13.7, 44.1, 2, "44% C 2p, 24% O 2p"], [13.9, 39.5, 2, "50% C 2p, 26% H 1s"], [14.2, 31.9, 4, "54% C 2p, 33% H 1s"], [14.4, 46.1, 4, "50% C 2p, 35% O 2p"], [14.8, 32.6, 4, "55% C 2p, 22% H 1s"], [15.0, 37.2, 2, "54% C 2p"], [15.1, 42.5, 2, "45% C 2p, 24% O 2p"], [15.4, 51.6, 4, "54% O 2p, 32% C 2p"], [15.6, 44.5, 2, "41% C 2p, 39% O 2p"], [15.7, 51.3, 4, "50% O 2p, 32% C 2p"], [16.0, 38.1, 4, "52% C 2p, 23% O 2p"], [16.0, 48.4, 2, "52% O 2p, 36% C 2p"], [16.5, 50.8, 4, "42% O 2p, 36% C 2p"], [17.3, 56.0, 2, "43% O 2p"], [17.7, 56.2, 2, "49% O 2p"], [18.8, 64.7, 4, "43% O 2p, 24% C 2s"], [19.2, 48.1, 4, "36% C 2p, 27% C 2s"], [22.5, 38.6, 4, "44% C 2s, 30% C 2p"], [23.8, 41.1, 4, "48% C 2s, 22% C 2p"], [24.5, 45.4, 4, "54% C 2s, 22% C 2p"], [31.3, 71.0, 8, "57% O 2s"], [34.6, 78.8, 4, "57% O 2s"], [53.8, 60.2, 6, "97% Ru 4p", "DFT's"], [77.3, 37.5, 2, "95% Ru 4s", "DFT's"], [280.8, 435.4, 24, "99% C 1s", "DFT's"], [523.7, 793.8, 12, "100% O 1s", "DFT's"]], "BEB_cross_section_Å²": {"8 eV": 0.00266, "10 eV": 0.904, "12 eV": 2.65, "15 eV": 6.25, "20 eV": 15.3, "30 eV": 29.0, "50 eV": 41.0, "70 eV": 44.3, "100 eV": 44.0, "200 eV": 36.0, "500 eV": 21.7, "1000 eV": 13.3}, "its_peak": {"eV": 80, "Å²": 44.6}, "BEB_rate_coefficient_for_Maxwellian_electrons_m³_per_s": {"kT = 2 eV": 1.4e-15, "kT = 3 eV": 9.7e-15, "kT = 5 eV": 5.8e-14, "kT = 10 eV": 3e-13}, "agreement": "Its first level, at 7.98 eV, is 1% above ωB97M-V's vertical ionisation energy. Its peak is 20% above that on Hartree–Fock's levels, and its rate at kT = 3 eV is 60% above theirs."}, "in_ωB97M-V": {"dipole_moment_D": 2.97, "mean_polarisability_Å³": 30.7}, "atoms_in_ωB97X-D3(BJ)_Å": "Ru 0.000 0.000 0.000; C 3.120 -3.007 -0.152; C 2.369 -1.765 0.267; O 1.310 -1.542 -0.396; C 2.876 -0.976 1.315; C 2.315 0.213 1.816; C 3.007 0.927 2.953; O 1.256 0.789 1.413; H 3.407 -2.910 -1.210; H 2.445 -3.873 -0.075; H 4.018 -3.183 0.455; H 3.800 -1.316 1.784; H 2.321 0.971 3.813; H 3.940 0.433 3.256; H 3.221 1.964 2.652; C -2.611 -2.589 -2.260; C -1.883 -2.001 -1.074; O -1.217 -0.953 -1.345; C -2.000 -2.631 0.179; C -1.396 -2.222 1.382; C -1.648 -3.018 2.641; O -0.636 -1.217 1.537; H -3.210 -3.469 -1.993; H -3.263 -1.819 -2.700; H -1.871 -2.868 -3.026; H -2.625 -3.523 0.221; H -0.681 -3.353 3.048; H -2.108 -2.360 3.394; H -2.296 -3.887 2.469; C 0.727 1.063 -1.368; O 1.182 1.697 -2.200; C -1.301 1.297 0.393; O -2.098 2.074 0.642", "run_times": ["ωB97X-D3(BJ) relaxations of a neutral species, with its vibrations, and its single points in four functionals and with spin–orbit coupling, and its ions at that structure, its Hartree–Fock orbitals and its dipole in small fields, in PySCF (33 atoms): 3,163 s on 32 vCPUs (AMD EPYC).", "ωB97X-D3(BJ) single points of a neutral and its cation, with the neutral's Hartree–Fock orbitals and G0W0 levels, in PySCF (33 atoms): 1,269 s on 32 vCPUs (Intel Xeon)."]}